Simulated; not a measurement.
{"formula": "Th2TaNbN6", "space_group": "P2_1/c", "property": "relaxed structure and formation energy", "method": {"name": "r²SCAN", "program": "our DFT code", "known_error": "On compounds other than oxides and halides in our tests, it missed measured formation enthalpies by 0.06 eV per atom and volumes by 1.6% on average. Its competing phases and elements may have used any of our builds. Put on one zero, their energies agreed within 0.13 meV per atom in nine of ten, but about one magnetic run in fifty ended in another state."}, "notes": ["A learned potential took the relaxation's first steps, and DFT finished it. No distortion of lower symmetry was looked for, except any that an order of spins or orbitals brings, so the crystal may be unstable against one.", "The values with spin–orbit coupling rest on a further run, with no atom moved. All the others leave it out. In our tests on ThN and ThTe, the coupling raised the formation energy by 0.01 eV per atom in our DFT code, but by 0.06 and 0.03 in VASP.", "The hull is built from a list of measured and predicted phases of these elements, in the same method. Most of those were relaxed by a learned potential and then loosely by DFT, which in a few left the potential's cell as it was.", "In our tests the cohesive energies of 22 transition metals missed by 0.4 eV per atom on average, and a compound carries its elements' errors in proportion.", "In our tests the cohesive energies of Th to Cm missed by up to 1 eV per atom.", "A label such as N1 counts that element's sites, in the structure's order.", "The formation energy is relative to fcc Th, bcc Ta, bcc Nb and N₂ molecules.", "Our list of phases has no other structure of this formula, so none was compared.", "Thorium has no stable isotope, so this crystal is radioactive."], "values": {"formation_energy_eV_per_atom": -1.649, "energy_above_hull_meV_per_atom": 6, "cohesive_energy_eV_per_atom": 7.15, "band_gap_eV": 0.79, "gap_is_direct": true, "least_direct_gap_eV": 0.79, "density_g_per_cm3": 10.4, "volume_Å3_per_atom": 13.12, "magnetic_order": "none", "formation_energy_with_spin_orbit_eV_per_atom": -1.647, "band_gap_with_spin_orbit_eV": 0.73, "least_direct_gap_with_spin_orbit_eV": 0.73, "dimensions_of_bonding": 3, "is_polar": false, "nearest_neighbours_Å": {"Ta–N": 2.07, "Nb–N": 2.08, "Th–N": 2.38}, "neighbours": {"Th": "8 N at 2.38 to 2.82 Å, 4 Nb at 3.31 to 3.71 Å, 4 Ta at 3.31 to 3.71 Å and 6 Th (2 at 4.00, 2 at 4.05 and 2 at 4.08 Å) [2 more N at 3.31 to 3.35 Å]", "Ta": "6 N (2 at 2.07, 2 at 2.08 and 2 at 2.10 Å) and 8 Th at 3.31 to 3.71 Å [TaN₆ octahedron]", "Nb": "6 N (4 at 2.08 and 2 at 2.11 Å) and 8 Th at 3.31 to 3.71 Å [NbN₆ octahedron]", "N1": "1 Ta at 2.08 Å, 1 Nb at 2.08 Å (Ta–N–Nb 150°) and 2 Th at 2.38 and 2.54 Å", "N2": "1 Nb at 2.08 Å, 1 Ta at 2.10 Å (Nb–N–Ta 150°) and 3 Th (1 at 2.42, 1 at 2.75 and 1 at 2.82 Å)", "N3": "1 Ta at 2.07 Å, 1 Nb at 2.11 Å (Ta–N–Nb 150°) and 3 Th (1 at 2.42, 1 at 2.75 and 1 at 2.82 Å)"}, "lowest_mixture_of_other_formulas": [{"formula": "ThNbN3", "space_group": "Pmn2_1", "share_of_atoms": 0.5, "formation_energy_eV_per_atom": -1.598, "structure_is_by_analogy": true}, {"formula": "ThTaN3", "space_group": "Pnma", "share_of_atoms": 0.5, "formation_energy_eV_per_atom": -1.712, "structure_is_from": "the Materials Project"}], "energy_above_that_mixture_meV_per_atom": 6}, "structure": {"cell": {"a": 5.677, "b": 5.748, "c": 9.843, "beta": 125.2}, "sites": [["Th", "4e", 0.2556, 0.042, 0.7501], ["Ta", "2a", 0, 0, 0], ["Nb", "2d", 0.5, 0, 0.5], ["N", "4e", 0.1585, 0.0257, 0.2496], ["N", "4e", 0.2502, 0.7015, 0.0475], ["N", "4e", 0.3439, 0.2005, 0.0476]], "relaxed_in": "r²SCAN", "before_relaxation": {"source": "a calculated one from the Alexandria database", "space_group": "P2_1/c", "cell": {"a": 5.698, "b": 5.794, "c": 9.884, "beta": 125.19}, "sites": [["Th", "4e", 0.2563, 0.0461, 0.7501], ["Ta", "2a", 0, 0, 0], ["Nb", "2d", 0.5, 0, 0.5], ["N", "4e", 0.1547, 0.0283, 0.249], ["N", "4e", 0.2491, 0.7001, 0.0492], ["N", "4e", 0.3471, 0.198, 0.0492]]}}, "notes_on_the_results": {"notes": ["Through its 8 N, Th shares faces with 1 Ta and 1 Nb, edges with 4 Th, 2 Ta and 2 Nb, and corners with 6 Th, 1 Ta and 1 Nb. Through its 6 N, Ta shares faces with 2 Th, edges with 4 Th, and corners with 2 Th and 6 Nb. Through its 6 N, Nb shares faces with 2 Th, edges with 4 Th, and corners with 2 Th and 6 Ta.", "The relaxed crystal is itself among the listed phases, one from Alexandria.", "No moments survive from a start with parallel spins.", "The band gap is direct, at Γ.", "At its size, the gap in r²SCAN is typically 20 to 40% too narrow, by our tests, and can be under half the real one."]}, "run_times": {"relaxation_and_ground_state": ["The learned potential PET-MAD, first guess at the structure, which DFT may not use (20 atoms): 11 s on 4 vCPUs (AMD EPYC).", "Our DFT code, r²SCAN single point, 2 runs (20 atoms): 19 s (48 k-points) and 29 s (36 k-points, spin-polarised) on 4 vCPUs (Intel Xeon).", "Our DFT code, r²SCAN single point, 2 runs (20 atoms): 12 s (150 k-points) and 21 s (192 k-points) on 16 vCPUs (Intel Xeon).", "Our DFT code, r²SCAN relaxation (20 atoms, 72 k-points, 6 steps): 20 s on 16 vCPUs (Intel Xeon).", "Our DFT code, r²SCAN single point with band energies, 2 runs (20 atoms, 96 k-points): 5 s (bands at 5 k-points) and 28 s (bands at 160 k-points) on 16 vCPUs.", "Our DFT code, r²SCAN+SOC single point with band energies (20 atoms, 48 k-points, bands at 13 k-points): 11 s on 16 vCPUs (AMD EPYC).", "Together these used 30 vCPU-minutes."]}}